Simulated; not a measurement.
{"formula": "Al3Te3I", "space_group": "Pnma", "property": "large polarons", "method": {"name": "r²SCAN+rVV10, by Fröhlich's model and Feynman's solution of it, from the band masses, the Born charges and the vibrations at Γ, with the response to a field in r²SCAN", "program": "dft", "known_error": "In our tests on six simple semiconductors and halides, the electrons' coupling lay within 20% of the value that follows from measurements in five (listed by Devreese, arXiv:cond-mat/0004497) and was half of it in CuCl (whose measured phonon we took from memory), and holes, edges of d or f bands and compounds of Pb, Bi or Po weren't tested."}, "notes": ["Spin–orbit coupling is left out. Where an edge is made of the levels of Te or I, other than s levels, it can change that carrier's mass severalfold, and the other values change with the mass.", "Masses are in electron masses, at the polar phonons' energy from each band edge, and α is the Fröhlich coupling. The model leaves out short-range forces, which can trap a carrier whatever its α.", "Here k is in the reciprocal vectors of the cell that is given.", "The remaining notes are on the crystal's structure and ground state.", "The gap in r²SCAN+rVV10 is typically 20 to 30% too narrow, by our tests."], "caution": "Some of these results are doubtful; see the notes after them.", "values": {"electron_frohlich_coupling": 0.455, "electron_polaron_binding_meV": 12, "electron_polaron_mass_m_e": 0.38, "hole_frohlich_coupling": 1.4, "hole_polaron_binding_meV": 39, "hole_polaron_mass_m_e": 4.9, "mean_longitudinal_polar_phonon_meV": 27}, "structure": {"cell": {"a": 11.303, "b": 4.107, "c": 19.886}, "sites": [["Al", "4c", 0.0481, 0.25, 0.1008], ["Al", "4c", 0.1651, 0.25, 0.6324], ["Al", "4c", 0.169, 0.25, 0.9924], ["Te", "4c", 0.0923, 0.25, 0.8657], ["Te", "4c", 0.177, 0.25, 0.4996], ["Te", "4c", 0.2258, 0.25, 0.1904], ["I", "4c", 0.4521, 0.25, 0.8313]], "relaxed_in": "r²SCAN+rVV10", "starting_structure": "a measured one from the Crystallography Open Database"}, "ground_state": {"method": "r²SCAN+rVV10", "program": "dft", "energy_above_hull_meV_per_atom": 0, "magnetic_order": "none"}, "notes_on_the_results": {"notes": ["ε∞ is 6.06 and ε₀ is 7.54, and 1/ε∞ − 1/ε₀, as a mean over directions, is 0.0315. The longitudinal polar modes that screen most lie between 6 and 46 meV. One mean stands for them only roughly.", "Electrons, at Γ: the conductivity mass is 0.35, and α uses ⟨√m⟩² = 0.38. Summed over the polar modes, α is 0.45, and with a mean phonon of 27 meV the length √(ħ/2mω) is 19.2 Å. The polaron is bound by 12.3 meV, and its mass is 0.38. With the band's anisotropy, the coupling adds to the polaron's mass, to first order, as α = 0.56 would in a round band. By direction and band, the masses run from about 0.18 to 0.74 or more, so one mass stands for them only roughly. Another valley at the zone-boundary point k = (0, 0.5, 0.5), 0.13 eV further from the gap, is left out.", "Holes, at a point near k = (0.03, 0.06, 0.07): the conductivity mass is 3.4, and α uses ⟨√m⟩² = 3.8. Summed over the polar modes, α is 1.40, and with a mean phonon of 27 meV the length √(ħ/2mω) is 6.1 Å. The polaron is bound by 38.8 meV, and its mass is 4.9. With the band's anisotropy, the coupling adds to the polaron's mass, to first order, as α = 1.95 would in a round band. By direction and band, the masses run from about 1.2 to 12 or more, so one mass stands for them only roughly.", "Each band within 0.12 eV of an edge is calculated out to 0.4 Å⁻¹ from it, and interpolated smoothly between the calculated directions. The conductivity mass is from the carriers' mean squared speed in those bands, by Boltzmann's weights. Their kT is set to two fifths of the phonons' energy, so that a parabolic band's current would be carried at that energy.", "For the coupling and the range of masses, a band is taken as a parabola in each direction, which understates α and the polaron's mass where it flattens further out. Where it doesn't reach the phonons' energy, the parabola is fitted where it comes nearest to that, and is rough. In the coupling, a split-off band counts by its Boltzmann factor at 300 K, or is left out if it's over 0.04 eV away and flat in some direction. A polaron's mass is the conductivity mass times the factor that Feynman's whole solution gives for the ellipsoid that best fits its band.", "The lowest vibration at Γ, at 19 cm⁻¹, is too near zero to tell whether the crystal would distort."]}, "run_times": {"this_property": ["r²SCAN+rVV10 finite-difference Γ-point phonons with their ground state (28 atoms, 20 k-points): 7.7 min on 16 vCPUs (Intel Xeon).", "r²SCAN DFPT permittivity and Born charges with their ground state (28 atoms, 20 k-points, 80-point k-mesh for the density and further k-points of its own for the field's response): 6.9 min on 16 vCPUs (Intel Xeon).", "r²SCAN+rVV10 single point with band energies, 5 runs (28 atoms, 10 k-points): from 11 s (bands at 4 k-points) to 2.9 min (bands at 393 k-points) on 16 vCPUs (Intel Xeon), summing to 4.5 min.", "r²SCAN+rVV10 single point with band energies (28 atoms, 10 k-points, bands at 1 k-point): 34 s on 4 vCPUs (Intel Xeon).", "Together these used 5.1 vCPU-hours."]}}